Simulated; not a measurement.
{"what": "The passage of one Ir atom through monolayer GaSe with one Se vacancy in the upper face.", "series": ["Metals through monolayer GaSe with one Se vacancy in the upper face (the metal changes)", "Ir through openings in monolayer GaSe (the opening changes)", "Ir through sheets with one chalcogen vacancy in the upper face (the sheet changes)"], "method": "Plane-wave PAW DFT in our DFT code, with a smooth cutoff about 570 eV, Gaussian smearing of 0.01 eV, a dipole correction and a search for lower electronic states at each minimum and top. Structures, and every value that names no other method, are from r²SCAN+rVV10 on Γ alone, at its own lattice constant. The values of HSE06+rVV10, rev-vdW-DF2, RPBE are single points at those structures, and not their own minima or saddles. HSE06's rVV10 has our DFT code's own fitted damping. RPBE has no dispersion. Each value under energies includes the change that r²SCAN+rVV10 gave on a Γ-centred 3×3 k-mesh. The periodic cell is neutral, with one guest, and the sheet free-standing, with no substrate, metal film or field. Energies are static, with no zero-point or thermal terms, and with collinear spin and no spin–orbit coupling.", "search": "The learned potential PET-MAD-S 1.6 proposed the structures: it dropped the atom on up to ten spots of each face (or of one, where they're alike) and put it at 16 random places in the sheet, all within 2.8 Å of the defect's middle, and relaxed 5 ways through, of which 1 had its minima relaxed in DFT. The minima and tops given here were then relaxed in r²SCAN+rVV10, with every atom free and the cell fixed, the tops by a climbing elastic band. The atom was also dropped into the widest channel in r²SCAN+rVV10 itself. The path is the lowest over all those hops, which may be joined through copies by symmetry. Hops that looked far lower than the highest weren't climbed. No path was tried on which the atom stays behind in place of one of the sheet's, so a lower route may exist.", "lab_check": "The barriers are unchecked, as we found no measured one for a metal's passage through a known opening. Against related measurements, mostly on supported sheets or bulk crystals, r²SCAN+rVV10 missed two of our marks. Taking a top under the free atom's energy plus 0.3 eV as passable, it gave 4 of 5 reported outcomes (3 of them inferred with DFT's help), but not the only one that was blocked, Au at bilayer silica. For K on graphene it gave a binding 46% (0.46 eV) stronger, and a height just over 7% lower, than those on graphite, against marks of 25% and 7%. It met our marks on 6 bond lengths in graphene's holes (1.2% off on average; 4 are EXAFS fits of N-doped carbon powders) and on adatoms' sites and magnetism (5 of 6 right, but not Co's site).", "known_errors": "The search can miss a lower path or minimum. A second one, with other random starts and twice the effort, moved 5 of 58 random cases' barriers by over 0.1 eV: one down by 0.4 eV (53%), and four up by 8 to 14%. Another learned potential led DFT to a barrier over 0.1 eV lower in 2 of 27 (by 4 to 5%), and to such a deeper minimum in 1 of 28 (by 7% of its binding). Cells about twice as large moved 10 barriers by 0.05 eV on average (1.5% of their mean, but 45% of the smallest), and their binding energies by up to 7%, though the cases that depend most on the k-mesh weren't among them. In 4 cases VASP, on the same structures, differed by up to 0.02 eV in the barrier (at most 8%) and up to 0.13 eV in the binding energy (29% of that one).", "definitions": "A minimum counts if the guest has pulled none of the sheet's atoms from its place and lies within 3.6 Å of the defect's axis, or else only where no other was found. A landing is the lowest such one that an atom dropped from that side relaxed into, which can lie within the sheet, or at which the proposed paths stopped at over 2.9 Å from the middle on that side, if the way from there has the same top. A barrier is the path's top over that landing, so it leaves out the energy to get away again afterwards. The binding energy is the free atom's and the empty sheet's, less that of the deepest minimum that counts, which needn't lie on the path. A height is over the sheet's middle plane, as that lies about the atom. The solid metal is fcc Ir. An atom is out of its place if it has lost over half of its bonds or, except at a landing, if the guest has taken its site. Such exchanges weren't searched for, and can lie much deeper.", "empty_sheet": {"cell": "Ga32Se31", "unstrained_lattice_constant_A": 3.751, "faces_are_alike": false, "widest_straight_channel_radius_to_the_nuclei_A": 2.03, "cell_moment_muB": {"r²SCAN+rVV10": 0.0, "HSE06+rVV10": 0.0, "rev-vdW-DF2": 0.0, "RPBE": 0.0}, "highest_filled_and_lowest_empty_level_from_the_upper_vacuum_eV": {"r²SCAN+rVV10": [-5.81, -3.96], "HSE06+rVV10": [-6.02, -3.8]}, "about": "This is the lowest form that was found from starts near the plain cut. One whose atoms have hopped to other sites could be lower.", "largest_move_as_the_opening_relaxed_A": 0.32}, "free_atom_moment_muB": {"r²SCAN+rVV10": 3.0, "HSE06+rVV10": 3.0, "rev-vdW-DF2": 3.0, "RPBE": 3.0}, "outcome": "A trap lies on the path, out of which the atom has to climb about 6.1 eV in r²SCAN+rVV10, more than the barrier from above. On the way from below the atom meets a trap, out of which it has to climb about 1.5 eV in r²SCAN+rVV10, more than the barrier from that side. In r²SCAN+rVV10 the cell's moment is 1 μB at the upper landing and 3 at the top, so the barrier assumes that the spin changes freely on the way. In r²SCAN+rVV10 the opening holds the atom 6.3 eV more tightly than the perfect sheet does, so getting away costs more than passing.", "energies": {"barrier_from_above_eV": {"r²SCAN+rVV10": 4.45, "HSE06+rVV10": 4.09, "rev-vdW-DF2": 3.99, "RPBE": 3.8}, "barrier_from_below_eV": {"r²SCAN+rVV10": 0.15, "HSE06+rVV10": 0.15, "rev-vdW-DF2": 0.19, "RPBE": 0.22}, "binding_energy_eV": {"r²SCAN+rVV10": 7.87, "HSE06+rVV10": 7.77, "rev-vdW-DF2": 7.75, "RPBE": 6.85}, "top_over_the_free_atom_eV": {"r²SCAN+rVV10": -1.81, "HSE06+rVV10": -1.79, "rev-vdW-DF2": -2.1, "RPBE": -1.22}, "top_over_the_deepest_minimum_eV": {"r²SCAN+rVV10": 6.06, "HSE06+rVV10": 5.98, "rev-vdW-DF2": 5.65, "RPBE": 5.63}, "deepest_minimum_over_the_solid_metal_eV": {"r²SCAN+rVV10": -0.29}, "top_over_the_solid_metal_eV": {"r²SCAN+rVV10": 5.78}, "deepest_minimum_over_an_adatom_on_the_perfect_sheet_eV": {"r²SCAN+rVV10": -6.3, "HSE06+rVV10": -6.28, "rev-vdW-DF2": -5.87, "RPBE": -5.75}, "top_over_an_adatom_on_the_perfect_sheet_eV": {"r²SCAN+rVV10": -0.24, "HSE06+rVV10": -0.3, "rev-vdW-DF2": -0.23, "RPBE": -0.12}}, "landing_from_above": {"nearest_neighbours_A": {"Ga": [2.38, 2.38, 2.38]}, "guest_hirshfeld_moment_muB": 0.76, "guest_bader_charge_e": -0.63, "largest_move_of_a_sheet_atom_A": 0.26, "cell_moment_muB": {"r²SCAN+rVV10": 1.0, "HSE06+rVV10": 1.0, "rev-vdW-DF2": 1.0, "RPBE": 1.0}, "highest_filled_and_lowest_empty_level_from_the_upper_vacuum_eV": {"r²SCAN+rVV10": [-6.01, -5.37], "HSE06+rVV10": [-6.28, -4.96]}}, "landing_from_below": {"nearest_neighbours_A": {"Se": [2.47, 2.49, 2.5]}, "guest_hirshfeld_moment_muB": 1.41, "guest_bader_charge_e": 0.12, "largest_move_of_a_sheet_atom_A": 0.54, "cell_moment_muB": {"r²SCAN+rVV10": 1.0, "HSE06+rVV10": 1.0, "rev-vdW-DF2": 1.0, "RPBE": 1.0}, "highest_filled_and_lowest_empty_level_from_the_upper_vacuum_eV": {"r²SCAN+rVV10": [-4.87, -4.34], "HSE06+rVV10": [-5.03, -4.24]}}, "top_of_the_path": {"nearest_neighbours_A": {"Se": [2.43, 2.44, 2.63]}, "guest_hirshfeld_moment_muB": 1.49, "guest_bader_charge_e": 0.09, "largest_move_of_a_sheet_atom_A": 0.52, "cell_moment_muB": {"r²SCAN+rVV10": 3.0, "HSE06+rVV10": 3.0, "rev-vdW-DF2": 1.0, "RPBE": 1.0}, "about_the_moments": "On the finer k-mesh r²SCAN+rVV10 gives the cell 1.0 μB, so these moments, and the splitting of any levels, come partly from the coarser one.", "highest_filled_and_lowest_empty_level_from_the_upper_vacuum_eV": {"r²SCAN+rVV10": [-4.85, -4.43], "HSE06+rVV10": [-5.01, -4.26]}, "energy_of_bending_the_sheet_alone_eV": 0.9}, "structures": {"about": "Cartesian positions in Å, from r²SCAN+rVV10, of the guest and of 24 of the sheet's atoms about its way.", "cell": [[15.003, 0.0, 0.0], [-7.501, 12.993, 0.0], [0.0, 0.0, 19.0]], "empty": ["Ga -1.61 0.93 1.16", "Ga -1.81 1.04 -1.29", "Se 0.00 0.00 -2.59", "Se -1.82 3.13 2.33", "Se -1.87 3.25 -2.37", "Ga 0.00 -1.85 1.16", "Ga 0.00 -2.09 -1.29", "Se 1.80 -3.14 2.33", "Se 1.88 -3.25 -2.37", "Ga 1.61 0.93 1.16", "Ga 1.81 1.04 -1.29", "Se 3.62 0.01 2.33", "Se 3.75 -0.01 -2.37", "Se 1.82 3.13 2.33", "Se 1.87 3.25 -2.37", "Ga 3.75 -2.16 1.22", "Se -3.62 0.01 2.33", "Se -3.75 -0.01 -2.37", "Ga -1.85 -5.37 1.24", "Ga -1.87 -5.40 -1.19", "Ga -3.75 -2.16 1.22", "Ga -3.76 -2.17 -1.21", "Se -1.80 -3.14 2.33", "Se -1.88 -3.25 -2.37"], "landing_from_above": ["Ir 0.00 0.00 2.30", "Ga -1.83 1.06 1.20", "Ga -1.88 1.08 -1.25", "Se 0.00 0.00 -2.41", "Se -1.87 3.24 2.37", "Se -1.88 3.26 -2.38", "Ga 0.00 -2.12 1.20", "Ga 0.00 -2.16 -1.25", "Se 1.87 -3.24 2.37", "Se 1.89 -3.26 -2.38", "Ga 1.83 1.06 1.20", "Ga 1.88 1.08 -1.25", "Se 3.74 0.00 2.37", "Se 3.76 0.00 -2.38", "Se 1.87 3.24 2.37", "Se 1.88 3.26 -2.38", "Ga 3.75 -2.16 1.22", "Se -3.74 0.00 2.37", "Se -3.76 0.00 -2.38", "Ga -1.87 -5.41 1.22", "Ga -1.87 -5.42 -1.21", "Ga -3.75 -2.16 1.22", "Ga -3.75 -2.17 -1.21", "Se -1.87 -3.24 2.37", "Se -1.88 -3.26 -2.38"], "landing_from_below": ["Ir -2.00 -1.16 -3.83", "Ga -1.54 1.19 1.27", "Ga -1.84 1.17 -1.17", "Se -0.19 -0.11 -2.52", "Se -1.88 3.33 2.44", "Se -1.87 3.28 -2.43", "Ga 0.26 -1.93 1.27", "Ga 0.09 -2.17 -1.17", "Se 1.95 -3.29 2.44", "Se 1.91 -3.26 -2.43", "Ga 1.14 0.66 1.23", "Ga 1.81 1.05 -1.16", "Se 3.56 0.00 2.27", "Se 3.70 -0.01 -2.33", "Se 1.78 3.08 2.27", "Se 1.84 3.21 -2.33", "Ga 3.78 -2.18 1.25", "Se -3.57 0.09 2.34", "Se -3.67 -0.06 -2.32", "Ga -1.84 -5.34 1.20", "Ga -1.89 -5.48 -1.26", "Ga -3.68 -2.12 1.33", "Ga -3.80 -2.19 -1.08", "Se -1.71 -3.13 2.34", "Se -1.89 -3.14 -2.32"], "top_of_the_path": ["Ir -1.65 -1.40 -3.65", "Ga -1.55 1.20 1.24", "Ga -1.85 1.20 -1.20", "Se -0.08 0.10 -2.57", "Se -1.89 3.33 2.42", "Se -1.89 3.33 -2.43", "Ga 0.24 -1.87 1.19", "Ga 0.05 -2.08 -1.27", "Se 1.90 -3.26 2.38", "Se 1.87 -3.23 -2.46", "Ga 1.16 0.69 1.26", "Ga 1.88 1.05 -1.09", "Se 3.58 0.00 2.29", "Se 3.73 -0.01 -2.33", "Se 1.78 3.09 2.30", "Se 1.84 3.20 -2.32", "Ga 3.76 -2.17 1.23", "Se -3.54 0.09 2.36", "Se -3.59 -0.12 -2.40", "Ga -1.84 -5.39 1.22", "Ga -1.88 -5.62 -1.22", "Ga -3.72 -2.11 1.33", "Ga -3.86 -2.17 -1.07", "Se -1.71 -3.13 2.26", "Se -1.96 -3.29 -2.14"]}, "run_times": ["relaxation with r²SCAN+rVV10 in our DFT code (4 atoms): 10 s on 8 vCPUs (AMD EPYC).", "starting structures, relaxed by the learned potential PET-MAD-S 1.6 (63 atoms): 33 s on 4 vCPUs (AMD EPYC).", "r²SCAN+rVV10 relaxations in our DFT code, with searches for lower electronic states, 25 runs (63 to 64 atoms): 45 to 383 s each on 16 vCPUs (AMD EPYC).", "a search for resting places and paths, by the learned potential PET-MAD-S 1.6 (64 atoms): 784 s on 8 vCPUs (AMD EPYC).", "r²SCAN+rVV10 climbing elastic band in our DFT code, with a search for lower electronic states at its top, 2 runs (64 atoms): 2,005 to 2,840 s each on 16 vCPUs (AMD EPYC).", "single points in our DFT code, with searches for lower electronic states, by r²SCAN+rVV10, rev-vdW-DF2, RPBE, 6 runs (1 to 64 atoms): 139 to 988 s each on 16 vCPUs (AMD EPYC).", "HSE06+rVV10 single point in our DFT code, started from r²SCAN+rVV10's, with searches for lower electronic states, 6 runs (1 to 64 atoms): 31 to 47 s each on one H200.", "single points in our DFT code, with searches for lower electronic states, by r²SCAN+rVV10 (63 atoms): 66 s on 16 vCPUs (AMD EPYC).", "r²SCAN+rVV10 relaxation of the solid metal in our DFT code (1 atoms): 9 s on 8 vCPUs (AMD EPYC)."]}